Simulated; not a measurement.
{"formula": "Mg3Ni2CuIn3", "space_group": "P-62m", "property": "Bader charges", "method": {"name": "r²SCAN, with Bader's analysis of the density", "program": "our DFT code", "known_error": "In our tests on over 100 crystals, our DFT code's and VASP's mean charges of an element differed by 0.01 e in the median, and by about 0.3 e at most, in perchlorates, where our DFT code's match a calculation with all the electrons."}, "notes": ["A Bader charge is not an oxidation state: in a salt it's usually smaller, and in an alloy it also counts how the atoms share the space.", "Our own script averages the atoms' charges, and gives any maximum of the density on a bond between two like atoms of a non-metal or metalloid to those atoms.", "Electrons between the atoms, as in an electride, count as an atom's unless the density has a maximum there."], "values": {"mean_charges_e": {"Mg": 1.55, "Ni": -0.86, "Cu": -1.71, "In": -0.41}, "mean_basin_volumes_Å3": {"Mg": 6.0, "Ni": 18.9, "Cu": 24.4, "In": 24.1}}, "structure": {"cell": {"a": 7.439, "c": 3.183}, "sites": [["Mg", "3f", 0.2772, 0, 0], ["Ni", "2c", "1/3", "2/3", 0], ["Cu", "1b", 0, 0, 0.5], ["In", "3g", 0.6154, 0, 0.5]], "relaxed_in": "r²SCAN", "starting_structure": "a calculated one from the Alexandria database"}, "ground_state": {"method": "r²SCAN", "program": "our DFT code", "energy_above_hull_meV_per_atom": 85, "magnetic_order": "none"}, "run_times": {"this_property": ["Our DFT code, r²SCAN single point with Bader charges (9 atoms, 784 k-points): 59 s on 4 vCPUs (Intel Xeon)."]}}